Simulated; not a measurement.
{"material": "amorphous Hf₅₈Sc₂₃Si₁₄Al₅ oxynitride with 50% N", "nominal_atomic_percent": {"Al": 2.01, "Hf": 23.31, "N": 29.9, "O": 29.9, "Sc": 9.24, "Si": 5.63}, "how_its_cells_were_made": "The learned potential PET-MAD-S 1.6 cooled 6 melts of about 98 atoms (starting temperature 4200 to 4500 K) at 93 to 99 K/ps, with its pressure corrected to DFT's, to 45% of their starting temperature, and then to 300 K in a few ps. VASP, in r²SCAN+rVV10 without spin, then relaxed each glass's atoms and volume at 0 K. Springs kept the hot anions from pairing. So fast a quench leaves more disorder than a real glass has, and the composition may really crystallise or unmix.", "cells": 6, "density": {"method": "The volume that VASP's r²SCAN+rVV10 gave after the learned potential's quench.", "known_error": "It was 4% from the measured density (root mean square) in 45 oxide glasses and dense films.", "g_per_cm3": 7.61}, "thermal_conductivity": {"method": "Calculated by the harmonic theory of Allen and Feldman, in r²SCAN+rVV10 without spin, by our plane-wave PAW DFT code. That relaxed each cell's atoms again at its volume, to 0.003 eV/Å, and found its force constants by perturbation theory, at 500 eV and Γ. They were interpolated to 4×4×4 wavevectors, with the long-ranged forces of the Born charges. A mode's diffusivity sums its couplings to the others by the heat flux, and we gave that sum's delta function a Gaussian's standard deviation of 1.2 to 1.3 meV, which is four spacings of the lower half of the modes. The modes have Bose–Einstein statistics, and the structure is frozen at every temperature. Anharmonicity, the long free paths of sound waves, any electrons' heat and a film's interfaces are left out.", "known_error": "It usually reads low, and it failed its check on films. For about 55 bulk oxide glasses at room temperature, it gave a median 0.8 of the measured value, and 0.65 to 1.1 for eight in ten. About a quarter of those were measured as diffusivities, which we multiplied by our own heat capacities. For 19 oxide and nitride films the median was 0.8 too, but that range was 0.5 to 1.6, and it predicted the changes between one laboratory's films no better than assuming none. In–Zn and In–Ga–Zn oxides read 0.45 to 0.75, and no oxide of Hf or Zr could be checked. Other temperatures are nearly unchecked, and the cold values can be much lower still, as Si₃N₄'s was at 100 K.", "numerical_tests": "In tests on three to fourteen oxide cells each, other k-points, a higher cutoff or HSE06 moved the value at 300 K by under 2%. Twice the atoms moved Al₂O₃'s by 2%, and SiO₂'s by −1 ± 8%. VASP's force constants, with our own sum, agreed within 3% in two cells.", "at_300_k_w_per_m_k": 0.764, "its_standard_error_over_the_cells": 0.01, "by_cell_at_300_k_w_per_m_k": {"1": 0.813, "2": 0.769, "3": 0.769, "4": 0.749, "5": 0.757, "6": 0.73}, "thermal_diffusivity_at_300_k_mm2_per_s": 0.317, "by_temperature_w_per_m_k": {"100 K": 0.361, "150 K": 0.505, "200 K": 0.618, "250 K": 0.702, "300 K": 0.764, "400 K": 0.844, "500 K": 0.889, "600 K": 0.917}}, "minimum_thermal_conductivity": {"method": "Cahill and Pohl's formula, for comparison, with the speeds of sound from Voigt's averages of VASP's r²SCAN+rVV10 elastic constants. For those a learned potential proposed how the ions follow a strain.", "known_error": "For about 75 oxides and nitrides, the value at 300 K was a median 1.0 times the measured one, and 0.7 to 1.6 for eight in ten. Such cells' Young's moduli average about a fifth under the measured ones, so the speeds are probably a tenth low.", "longitudinal_and_transverse_speeds_km_per_s": [5.43, 2.83], "at_300_k_w_per_m_k": 1.0, "at_high_temperature_w_per_m_k": 1.2}, "thermodynamics": {"method": "Our harmonic sums over the same r²SCAN+rVV10 modes of our DFT code, at constant volume.", "known_error": "They weren't checked against measurements. They leave out anharmonicity, expansion, the glass transition and the configurational entropy.", "heat_capacity_j_per_g_k": {"100 K": 0.126, "150 K": 0.191, "200 K": 0.244, "250 K": 0.285, "300 K": 0.317, "400 K": 0.358, "500 K": 0.382, "600 K": 0.398}, "vibrational_entropy_at_300_k_j_per_k_and_mole_of_atoms": 18.6, "zero_point_energy_mev_per_atom": 74.8}, "vibrations": {"method": "Our sums over the same harmonic r²SCAN+rVV10 modes and Allen–Feldman diffusivities of our DFT code, with the cells pooled. A participation ratio is 1 where all atoms share a mode's energy equally.", "known_error": "They weren't checked against measurements. In four cells of various glasses, VASP's wavenumbers agreed within about 5 cm⁻¹ (root mean square). So small a cell describes the lowest band poorly, and overstates a localised mode's participation ratio.", "columns": ["per cent of the modes", "their mean diffusivity in mm²/s", "per cent of the conductivity at 300 K", "their mean participation ratio at Γ", "per cent of the infrared intensity at Γ, by the Born charges of every cell"], "by_wavenumber_per_cm": {"0 to 100": [8.7, 0.549, 20.6, 0.19, 0.9], "100 to 200": [17.3, 0.329, 23.8, 0.25, 4.0], "200 to 300": [13.7, 0.267, 14.2, 0.33, 11.5], "300 to 400": [13.8, 0.284, 13.6, 0.33, 19.6], "400 to 500": [13.0, 0.289, 11.3, 0.32, 20.6], "500 to 600": [11.8, 0.285, 8.5, 0.29, 17.9], "600 to 700": [8.2, 0.287, 4.9, 0.28, 8.8], "700 to 800": [6.0, 0.213, 2.1, 0.17, 6.0], "800 to 900": [4.5, 0.137, 0.8, 0.09, 5.7], "900 to 1000": [2.4, 0.093, 0.2, 0.06, 3.8], "1000 to 1100": [0.6, 0.029, 0.0, 0.02, 1.3]}}, "dielectric_response": {"method": "Perturbation theory in r²SCAN+rVV10 by our DFT code, on a shifted 2×2×2 mesh, with the ions' part from the harmonic modes at Γ. One soft mode can dominate that part in a cell, so these are medians over every cell.", "known_error": "These weren't themselves checked against measurements. In 356 oxide cells both constants were a median 2% above those of a method in VASP, whose static constant erred by about 25% against measured oxides. That one was 1.6 to 1.8 times too high for five of nine films with much La or Zr, and only 0.4 to 0.6 of the four highest measured constants, those of Nb₂O₅, SrTa₂O₆, LaLuO₃ and a bismuth borate.", "electronic_dielectric_constant": 5.51, "static_dielectric_constant": 23.8, "mean_born_charges_e": {"Al": 3.0, "Hf": 4.69, "N": -3.11, "O": -2.58, "Sc": 3.78, "Si": 3.39}}, "run_times": ["r²SCAN+rVV10 relaxation, perturbation theory with a field and Allen–Feldman sums in our DFT code, 6 runs (97 to 102 atoms): 631 to 901 s each on 16 vCPUs (AMD EPYC)."]}